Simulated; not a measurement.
{"formula": "Sr2SnO4", "space_group": "P4_2/ncm", "property": "orbital make-up of the electronic states", "method": {"name": "r²SCAN, with Löwdin's projections of the states", "program": "our DFT code", "known_error": "In our tests on 61 crystals, our DFT code and VASP agreed within 0.05 eV on a centre and 1 point on a share nine times in ten, but another choice of orbitals often changes a share by 10 to 60% of itself, and typically moves a centre by 0.1 eV, or by 0.3 for an early metal's d and 0.7 for a metal's p."}, "notes": ["Our DFT code projects the states on free atoms' orbitals, made orthogonal by Löwdin's method, and our own script averages over energy, so counts and shares are approximate.", "A shell's centre is the mean energy of the middle 80% of its filled states, over all its element's atoms, and its marks are the means around their 10% and 90% points. Its count includes its share of the bonds, so a formally empty shell has one too.", "What a shell has below the lowest energy that is counted, as in the 2s bands of N, O and F, is left out, so its count can be short.", "Energies are from the valence-band top, and states are counted down to −12 eV, or −17 for Sn 5s. A shell may have gaps between its marks, so its centre is a mean and needn't be a level. Weight in a distant band can pull a mark far out, and the centre too.", "The shares of the highest filled and the lowest empty state are means over any states that are degenerate with them. Those within 0.3 eV can differ, since a flatter band nearby can outweigh that state.", "The empty d shell of Sr is projected on for the shares, and not for the counts.", "The d shell of Sr is wide enough to take in part of the neighbours' states, so its weight in the filled states can be too high.", "These states are calculated without spin–orbit coupling, which would split Sn 5p.", "The remaining notes are on the crystal's structure and ground state.", "The gap in r²SCAN is typically 20 to 30% too narrow, by our tests."], "caution": "Some of these results are doubtful; see the notes after them.", "values": {"filled_shells": {"Sn 5s": {"electrons_per_atom": 0.6, "centre_eV": -6.18, "lower_mark_eV": -9.2, "upper_mark_eV": -3.4}, "Sn 5p": {"electrons_per_atom": 0.9, "centre_eV": -3.38, "lower_mark_eV": -5.4, "upper_mark_eV": -1.7}, "O 2p": {"electrons_per_atom": 5.2, "centre_eV": -1.38, "lower_mark_eV": -3.9, "upper_mark_eV": -0.3}}, "shares_within_0.3_eV_of_the_valence_band_top_percent": {"O 2p": 94, "Sr 4d": 4, "the rest": 2}, "shares_within_0.3_eV_of_the_conduction_band_bottom_percent": {"Sn 5s": 24, "O 2p": 18, "Sr 4d": 1, "the rest": 57}, "shares_of_the_highest_filled_state_percent": {"O 2p": 96, "Sr 4d": 3, "the rest": 1}, "shares_of_the_lowest_empty_state_percent": {"Sn 5s": 22, "O 2p": 15, "the rest": 63}}, "structure": {"origin_choice": 2, "cell": {"a": 5.773, "c": 12.502}, "sites": [["Sr", "8i", 0.0116, 0.0116, 0.1468], ["Sn", "4c", 0, 0, 0.5], ["O", "4a", 0.75, 0.25, 0], ["O", "4e", 0.25, 0.25, 0.4753], ["O", "8i", 0.0364, 0.0364, 0.6628]], "relaxed_in": "r²SCAN", "starting_structure": "a calculated one from the Materials Project"}, "ground_state": {"method": "r²SCAN", "program": "our DFT code", "energy_above_hull_meV_per_atom": 0, "magnetic_order": "none"}, "notes_on_the_results": {"notes": ["The rest of the states lies in shells that aren't named, such as most elements' outer s, or in no orbital, as between the atoms. At the conduction-band bottom it is so large that the named shells are a poor description. Most metals' empty p shells aren't projected on, so their neighbours' counts and shares take in part of that weight.", "The remaining notes are on the crystal's structure and ground state.", "The crystal's relaxation began in space group Pccn with 28 atoms in the primitive cell, and ended within 0.03 Å of the higher symmetry of space group P4_2/ncm."]}, "run_times": {"this_property": ["Our DFT code, r²SCAN single point with density of states, 2 runs (28 atoms, 75 k-points, 500-point k-mesh for the density of states): 39 to 41 s each on 16 vCPUs (AMD EPYC).", "Of these, the runs added for the analysis of the shells used 10 vCPU-minutes.", "Of these, the runs added for the analysis of the band edges used 11 vCPU-minutes."]}}